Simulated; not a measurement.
{"formula": "YAu2(SO4)4", "space_group": "C2/m", "property": "lattice thermal conductivity", "of": {"temperature_K": 600}, "method": {"name": "the phonons' Boltzmann equation with three-phonon, four-phonon and isotope scattering but none by spins, and wave-like tunnelling between branches, on forces from r²SCAN", "program": "The DFT code, phono3py 4.13 and FourPhonon 1.3, with our own scripts for the force constants", "known_error": "In our test of r²SCAN near 300 K on 7 crystals with such strongly damped phonons, it was typically a factor of 1.4 from the measured value, and mostly too low. None of those was a metal or a magnet, or held hydrogen."}, "notes": ["The crystal is taken as perfectly ordered, and any mixing of its elements on one kind of site, as in a solid solution, would usually lower the conductivity, and greatly if their masses differ widely.", "The conductivity is a mean over directions, for the perfect lattice as it is at 0 K, whether or not that survives to this temperature.", "The force constants were fitted to the forces in 66 randomly displaced supercells, with Born charges found by perturbation theory with PBEsol+U, on the crystal as relaxed in that, with a U of 2.5 eV on Au.", "The forces are those of the ferromagnetic state that was calculated, at 0 K. Heat that the spins carry is left out, and so is their scattering of phonons. That scattering would lower the lattice's part, above all where the spins are disordered. In our test at 300 K, MnF₂, MnO and MnTe, and NiO and Fe₂O₃ with a U, came out at 0.7 to 1.4 times their measured conductivities, but Cr₂O₃ at 3.4 times.", "The strongest bonds set the cubic forces' share, which says little of a loosely held atom.", "The carriers' medians are weighted by the heat that each mode carries, and that of the free path needn't be the product of the other two. These medians follow whichever modes still carry the heat, so more scattering can raise them.", "The carriers' speed along a direction is only its part that way, and the figures that name no direction are of the mean.", "Branches are counted from the lowest at each wavevector.", "The phonons' mesh has 250 wavevectors, and a listed mode's share of the heat is that of all its equivalent wavevectors together. The modes nearest Γ also stand for the longer waves that the mesh misses, so their shares, and those of the lowest frequencies, depend on the mesh. The four-phonon rates are sampled at random, so the lifetime and share of a mode that is scattered mostly that way can be far off.", "Tunnelling between branches is in the conductivity, and is left out of the shares of the heat and of the medians.", "An element's sites are numbered in the order in which the structure lists them.", "The heat capacity and the diffusivity too are the vibrations' alone.", "Wavevectors q are in the reciprocal axes of the conventional cell.", "The values leave out spin–orbit coupling.", "The remaining notes are on the crystal's structure and ground state.", "r²SCAN can choose the wrong magnetic order, or give one to a crystal that really has none."], "caution": "Some of these results are doubtful; see the notes after them.", "values": {"conductivity_W_per_m_K": 1.3, "conductivity_by_axis_W_per_m_K": {"a": 1.1, "b": 1.8, "c": 0.96}, "principal_conductivities_W_per_m_K": [0.82, 1.4, 1.8], "isotopically_pure_conductivity_W_per_m_K": 1.3, "conductivity_in_100_nm_grains_W_per_m_K": 1.2, "conductivity_by_axis_within_one_100_nm_grain_W_per_m_K": {"a": 0.94, "b": 1.7, "c": 0.89}, "frequency_below_which_heat_is_carried_in_100_nm_grains_cm-1": {"50%": 50, "90%": 535}, "percent_of_heat_by_the_lowest_three_branches_in_100_nm_grains": 60, "lattice_thermal_diffusivity_mm2_per_s": 0.52, "isochoric_heat_capacity_MJ_per_m3_K": 2.56, "heat_carriers": {"median_free_path_nm": 5.8, "median_speed_km_per_s": 2.3, "median_lifetime_ps": 2.5, "percent_of_heat_capacity_that_carries_half_the_heat": 0.91}, "heat_carriers_along_the_best_direction": {"median_speed_km_per_s": 1.7, "median_lifetime_ps": 1.7, "percent_of_heat_capacity_that_carries_half_the_heat": 0.96}, "heat_carriers_along_the_worst_direction": {"median_speed_km_per_s": 1.6, "median_lifetime_ps": 3.7, "percent_of_heat_capacity_that_carries_half_the_heat": 0.26}, "frequency_below_which_heat_is_carried_cm-1": {"50%": 47, "90%": 441}, "percent_of_heat_by_frequency_cm-1": {"0 to 100": 73, "100 to 200": 11, "200 to 300": 3, "300 to 400": 1, "400 to 500": 3, "500 to 600": 5, "600 to 700": 0, "over 700": 5}, "percent_of_heat_by_branch": {"1": 17, "2": 25, "3": 23, "4": 3, "5": 1, "6": 2, "7 to 69": 30}, "modes_that_carry_the_most_heat": [{"branch": 3, "at": "q = (0, 1/5, 0)", "equivalent_wavevectors": 2, "frequency_cm-1": 42, "speed_km_per_s": 5.1, "lifetime_ps": 6.8, "percent_of_heat": 3.8}, {"branch": 3, "at": "q = (1/5, 0, −1/5)", "equivalent_wavevectors": 2, "frequency_cm-1": 31, "speed_km_per_s": 3.5, "lifetime_ps": 13, "percent_of_heat": 3.7}, {"branch": 2, "at": "q = (1/5, 1/5, 0)", "equivalent_wavevectors": 4, "frequency_cm-1": 33, "speed_km_per_s": 2.9, "lifetime_ps": 11, "percent_of_heat": 3.5}, {"branch": 3, "at": "q = (1/5, 1/5, −1/5)", "equivalent_wavevectors": 4, "frequency_cm-1": 47, "speed_km_per_s": 4.4, "lifetime_ps": 3.6, "percent_of_heat": 2.7}, {"branch": 3, "at": "q = (1/5, 0, 0)", "equivalent_wavevectors": 2, "frequency_cm-1": 37, "speed_km_per_s": 4.1, "lifetime_ps": 6.4, "percent_of_heat": 2.4}, {"branch": 2, "at": "q = (1/5, 0, 0)", "equivalent_wavevectors": 2, "frequency_cm-1": 18, "speed_km_per_s": 3.1, "lifetime_ps": 10, "percent_of_heat": 2.3}, {"branch": 2, "at": "q = (0, 1/5, 1/5)", "equivalent_wavevectors": 4, "frequency_cm-1": 29, "speed_km_per_s": 2.5, "lifetime_ps": 9.1, "percent_of_heat": 2.3}, {"branch": 2, "at": "q = (1/5, 1/5, −1/5)", "equivalent_wavevectors": 4, "frequency_cm-1": 35, "speed_km_per_s": 3.0, "lifetime_ps": 6.2, "percent_of_heat": 2.2}], "heat_capacity_weighted_anharmonic_linewidth_percent_of_frequency": 5.8, "that_linewidth_without_four_phonon_scattering_percent": 3.6, "cubic_forces_at_classical_thermal_displacements_percent_of_harmonic": 18, "four_phonon_percent_of_heat_carrying_phonons_scattering": 24, "tunnelling_percent_of_conductivity": 37}, "structure": {"cell": {"a": 8.845, "b": 8.86, "c": 8.578, "beta": 108.41}, "sites": [["Y", "2a", 0, 0, 0], ["Au", "2c", 0, 0, 0.5], ["Au", "2d", 0, 0.5, 0.5], ["S", "8j", 0.1724, 0.2509, 0.7435], ["O", "8j", 0.0238, 0.3496, 0.6801], ["O", "8j", 0.1409, 0.1581, 0.8699], ["O", "8j", 0.1873, 0.1582, 0.605], ["O", "8j", 0.1863, 0.1548, 0.1968]], "relaxed_in": "r²SCAN", "starting_structure": "a guess, made by putting other elements into another crystal's structure, and relaxing or resizing it with learned potentials"}, "ground_state": {"method": "r²SCAN", "program": "dft", "energy_above_hull_meV_per_atom": 16, "magnetic_order": "ferromagnetic", "kind_of_order_is_decided_in_this_method": false}, "notes_on_the_results": {"notes": ["Those differ slightly, which adds to the error of any difference between the runs, and can by itself fail a check.", "The direction of the lowest principal value lies 30° from c.", "The conductivity would be 27% higher without four-phonon scattering, and unchanged in the relaxation-time approximation.", "Our own correction for the longest sound waves, which phono3py's mesh samples poorly, gives 10% of the conductivity.", "The grains' walls are taken to scatter every phonon. The conductivity in grains includes 0.49 W/(m K) of tunnelling, which was calculated again with the walls' scattering added to the modes' widths. The values by axis within one grain include tunnelling.", "Tunnelling isn't calculated again for the mean values without four-phonon scattering and with one isotope of each element, but is held at 0.49 W/(m K).", "By the fitted force constants, the lowest optical mode at Γ is 80 cm⁻¹, with 91% of its kinetic energy on Au (62% on Au1 and 28% on Au2); and the lowest mode of the waves that double the cell, at the zone-boundary point q = (1, 0, 0), is 28 cm⁻¹, moving the atoms mostly along b, with 43% of its kinetic energy on Au (31% on Au2 and 13% on Au1), 38% on O (12% on O2) and 18% on S. Under 40 cm⁻¹ the fit can be off by tens of cm⁻¹, and can hide a weak instability. A mode can be low because its atoms are heavy, so these shares needn't show which atom is held most loosely.", "At 600 K its phonons are strongly damped. Heat then also shifts their frequencies, which is left out, and can change the value by a third or more.", "A separate calculation of its harmonic spectrum, by frozen waves, found no imaginary mode at its own wavevectors.", "The remaining notes are on the crystal's structure and ground state.", "The magnetic order is undecided, since the lowest states are too close to rank with confidence.", "The gap depends on the order: in r²SCAN and on the same k-points, another state, with opposed spins and no net moment, has a gap that is 0.08 eV wider.", "Without a U, the gap in r²SCAN of a compound with moments on an open d shell can be several times too narrow."]}, "run_times": {"this_property": ["Drawing of randomly displaced supercells: 2 s on 4 vCPUs (Intel Xeon).", "r²SCAN single point, 71 runs (spin-polarised): from 11 s (69 atoms, 6 k-points) to 96 s (115 atoms, 6 k-points) on 16 vCPUs (AMD EPYC), summing to 50 min.", "r²SCAN single point, 3 runs (spin-polarised): from 2.2 min (115 atoms, 3 k-points) to 2.6 min (92 atoms, 6 k-points) on 16 vCPUs (AMD EPYC), summing to 7.0 min.", "PBEsol+U single point, 4 runs (23 atoms, spin-polarised): from 9 s (18 k-points, light settings) to 22 s (32 k-points) on 4 vCPUs (AMD EPYC), summing to 57 s.", "PBEsol+U single point, 2 runs (23 atoms, spin-polarised): 18 s (147 k-points) and 19 s (144 k-points) on 16 vCPUs (AMD EPYC).", "PBEsol+U search for the lowest filling of the orbitals, 2 runs (23 atoms, 9 k-points, spin-polarised, light settings): 7 to 9 s each on 4 vCPUs (AMD EPYC).", "PBEsol+U relaxation (23 atoms, 64 k-points, spin-polarised, 10 steps): 29 s on 16 vCPUs (AMD EPYC).", "PBEsol+U single point with band energies, 3 runs (23 atoms, 147 k-points, spin-polarised): from 17 s (bands at 27 k-points) to 41 s (bands at 130 k-points) on 16 vCPUs, summing to 85 s.", "PBEsol+U DFPT permittivity and Born charges with their ground state (23 atoms, 75 k-points, further k-points of its own for the field's response, spin-polarised): 86 s on 16 vCPUs (AMD EPYC).", "phono3py and FourPhonon, phonon Boltzmann transport with three-phonon scattering and randomly sampled four-phonon processes, after a fit of force constants to given forces (23 atoms, 250 three-phonon q-points): 7.0 min on 16 vCPUs (AMD EPYC).", "Together these used 18 vCPU-hours."]}}